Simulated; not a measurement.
{"formula": "Ag2CdGeTe4", "space_group": "I-4", "property": "surface energy and band edges", "of": {"face": "(1 0 1)", "terminations": ["Te, with Cd at 0.64 Å beneath it as cut", "Ag, with Te at 0.83 Å beneath it as cut"]}, "method": {"name": "r²SCAN+rVV10 on a slab", "program": "dft"}, "notes": ["The cut breaks 6.7 Ag–Te (2.75 to 2.80 Å) and 2.2 Cd–Te (2.81 Å) bonds per nm², for the two new faces together.", "The slab's two sides differ, so its energy and stress are their means, and any pair of numbers is in the order of the terminations.", "The slab is bare and stoichiometric. A learned potential (PET-OMat) chose its cut.", "The values leave out spin–orbit coupling.", "The remaining notes are on the crystal's structure and ground state.", "The ground state's two gaps alone don't show whether spin–orbit coupling has inverted the bands.", "r²SCAN+rVV10 puts Cu's and Ag's filled d levels too high, so such a compound's gap is typically 0.6 to 1.1 eV too narrow, and can close.", "With spin–orbit coupling a gap in r²SCAN+rVV10 is usually too narrow, unless the bands are inverted, so it needn't be nearer the real one than the gap without."], "caution": "Some of these results are doubtful; see the notes after them.", "values": {"mean_surface_energy_J_per_m2": null, "ionisation_energy_eV": null, "electron_affinity_eV": null}, "structure": {"cell": {"a": 6.387, "c": 12.422}, "sites": [["Ag", "2a", 0, 0, 0], ["Ag", "2c", 0, 0.5, 0.25], ["Cd", "2b", 0, 0, 0.5], ["Ge", "2d", 0, 0.5, 0.75], ["Te", "8g", 0.2334, 0.2579, 0.8699]], "relaxed_in": "r²SCAN+rVV10", "starting_structure": "a calculated one, made by putting other elements into a structure from the Materials Project or the Crystallography Open Database and relaxing it with the learned potential PET-OMat", "slab": {"atoms": 32, "thickness_A": 22.7, "surface_cell": {"a": 6.39, "b": 7.68, "gamma": 114.6}}}, "ground_state": {"method": "r²SCAN+rVV10", "program": "dft", "energy_above_hull_meV_per_atom": 6, "magnetic_order": "none"}, "notes_on_the_results": {"notes": ["As cut, the slab seems to have an electric field inside, from a polar cut or from charge that passes between its sides, and it wasn't relaxed. Another termination of this face needn't have one. Such a field tilts a slab's levels, and makes its energy depend on its thickness. So its figures are unreliable, and none is given as a value."], "on_the_method": {"known_error": "None applies, since it gives no value."}}, "run_times": {"this_property": ["The learned potential PET-OMat, first guess at the structure, which DFT may not use (8 atoms): 11 s on 4 vCPUs (AMD EPYC).", "The learned potential PET-OMat, screening and relaxations of candidate slabs, 5 runs (at most 128 atoms): from 67 s (1 face) to 6.1 min (14 faces) on 16 vCPUs, summing to 13 min.", "r²SCAN+rVV10 single point, 37 runs: from 15 s (24 atoms, 6 k-points, cell with vacuum) to 6.6 min (80 atoms, 25 k-points, cell with vacuum) on 16 vCPUs (AMD EPYC), summing to 65 min.", "r²SCAN+rVV10 single point, 9 runs: from 22 s (8 atoms, 120 k-points) to 9.4 min (16 atoms, 432 k-points) on 4 vCPUs, summing to 27 min.", "r²SCAN+rVV10 relaxation in a fixed cell, 9 runs (cell with vacuum): from 45 s (24 atoms, 9 k-points, 6 steps) to 4.3 min (80 atoms, 6 k-points, 8 steps) on 16 vCPUs (AMD EPYC), summing to 16 min.", "HSE06 single point with band energies (8 atoms, 75 k-points, bands at 1 k-point): 27 s on 16 vCPUs (AMD EPYC).", "HSE06 single point (8 atoms, 75 k-points): 47 s on 16 vCPUs (AMD EPYC).", "r²SCAN+rVV10 single point with band energies (8 atoms, 75 k-points, bands at 1 k-point): 12 s on 4 vCPUs (AMD EPYC).", "r²SCAN+rVV10 single point with band energies, 3 runs (cell with vacuum): from 1.7 min (40 atoms, 15 k-points, bands at 17 k-points) to 5.0 min (80 atoms, 12 k-points, bands at 12 k-points) on 16 vCPUs (AMD EPYC), summing to 8.5 min.", "HSE06 single point, 3 runs (24 atoms, cell with vacuum): from 1.7 min (6 k-points) to 2.5 min (9 k-points) on 16 vCPUs (AMD EPYC), summing to 6.1 min.", "Together these used 31 vCPU-hours.", "These runs were for 10 cuts of its faces together."]}}